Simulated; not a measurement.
{"series": "on bare Ir(111): WCl₅ loses one Cl after another, the first as it arrives from the gas", "what_changes": "the number of ligands already lost", "about": "These values are gathered from the members' own records, and the series may have further members that aren't given here. A pair of members is compared in the methods that have both. The methods disagree on it if two put it in opposite orders, each by more than any stated margin, and it's otherwise too close to tell if one is within that margin. Signs are counted likewise. A percentage is null where the mean size is within the margin. Agreement between methods doesn't show that they're right.", "quantities": [{"quantity": "the reaction energy, in eV", "methods_and_checks": [{"for": ["0"], "about": "Plane-wave PAW DFT on slabs in the DFT code, with no zero-point terms. A learned potential proposed the structures, r²SCAN+rVV10 converged them, and any other method is a single point on those. This sort of step missed our check against measurements. Against 10 barriers from the gas to the dissociation of H₂, CH₄ and NH₃ on elemental metals, derived from experiments, r²SCAN+rVV10 was off by 0.34 eV on average (55% of their mean size), and too low in 9. Of 24 differences over 0.3 eV between those cases, r²SCAN+rVV10 had the right sign in 24, and was off by 0.26 eV (35%) on average. Most of the references are for a rigid face, where ours relaxes. That of H₂ on Ru is on the way in from the gas, where ours is a later saddle. No precursor was checked. RPBE has no dispersion term, so can put a state that dispersion binds, as it does a large adsorbed molecule, far too high. The methods' agreement is therefore also counted without it."}, {"for": ["1"], "about": "Plane-wave PAW DFT on slabs in the DFT code, with no zero-point terms. A learned potential proposed the structures, r²SCAN+rVV10 converged them, and any other method is a single point on those. This sort of step hasn't been checked against measurements. Where 17 of our saddles' energies from the gas were set against experiments, mostly for small molecules on silicon and metals, r²SCAN+rVV10 was off by 0.38 eV on average (70% of their mean size), and too low in 16. On the same structures the error was 0.30 eV (55%) in rev-vdW-DF2, 0.28 eV (51%) in RPBE. RPBE has no dispersion term, so can put a state that dispersion binds, as it does a large adsorbed molecule, far too high. The methods' agreement is therefore also counted without it."}], "members": [{"member": "0", "r²SCAN+rVV10": -3.97, "rev-vdW-DF2": -3.31, "RPBE": -1.03}, {"member": "1", "r²SCAN+rVV10": -0.18, "rev-vdW-DF2": -0.14, "RPBE": -0.05}], "agreement": {"margin": 0.03, "all methods but RPBE": {"on_each_member's_sign": {"agree": 2, "disagree": 0}, "on_each_pair's_order": {"agree": 1, "disagree": 0}}, "all methods": {"on_each_member's_sign": {"agree": 2, "disagree": 0}, "on_each_pair's_order": {"agree": 1, "disagree": 0}}, "rev-vdW-DF2 against r²SCAN+rVV10": {"on_each_member's_sign": {"agree": 2, "disagree": 0}, "on_each_pair's_order": {"agree": 1, "disagree": 0}, "mean_difference": 0.35, "mean_absolute_difference_as_percent_of_the_mean_size": 16.9, "mean_absolute_difference_in_changes_between_members_as_percent_of_their_mean_size": 16.4}, "RPBE against r²SCAN+rVV10": {"on_each_member's_sign": {"agree": 2, "disagree": 0}, "on_each_pair's_order": {"agree": 1, "disagree": 0}, "mean_difference": 1.54, "mean_absolute_difference_as_percent_of_the_mean_size": 74.0, "mean_absolute_difference_in_changes_between_members_as_percent_of_their_mean_size": 74.1}}}]}